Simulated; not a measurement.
{"formula": "In2Nb6VCl18", "space_group": "R-3", "property": "refractive index and optical absorption", "method": {"name": "r²SCAN+U by independent particles, moved to HSE06's gap, without excitons, local fields, phonons or spin–orbit coupling", "program": "dft", "known_error": "We have no test on magnets, and in our tests on 54 other crystals with direct gaps over 1.2 eV, it missed the refractive index measured below the gap by 3% on average."}, "notes": ["In a magnet one shift for all transitions is crude, and those within an ion's own shell, which colour many such crystals, are missing.", "Spin–orbit coupling, which is left out, may change the gap and this spectrum.", "HSE06 can hold up moments and open a false gap in a compound that is really a metal, as many with one d electron or a mixed valence are.", "The onsets share the error of HSE06's gap. In our tests on 44 magnetic insulators of 3d metals, HSE06 missed the measured gap, mostly an edge of absorption, by 0.7 eV on average, and was usually too wide.", "The remaining notes are on the crystal's structure and ground state.", "In our tests on five chlorides and bromides, the gap in r²SCAN with a U was up to 1.5 eV too narrow.", "r²SCAN+U can choose the wrong magnetic order, or give one to a crystal that really has none."], "caution": "Some of these results are doubtful; see the notes after them.", "values": {"refractive_index_at_long_wavelengths": 2.71, "electronic_permittivity": 7.35, "refractive_index_at_589_nm": 2.2, "refractive_index_at_589_nm_by_polarisation": {"across c": 2.18, "along c": 2.23}, "birefringence_at_long_wavelengths": 0.077, "birefringence_at_589_nm": 0.052, "abbe_number": null, "onset_of_direct_absorption_at_1_per_μm_eV": 1.24, "onset_above_band_gap_eV": 0.09, "onset_of_direct_absorption_at_10_per_μm_eV": 1.4, "direct_absorption_at_589_nm_per_μm": 2.0, "efficiency_of_an_ideal_solar_cell_0.5_μm_thick_by_direct_absorption_percent": 26.0}, "structure": {"cell": {"a": 9.193, "c": 25.333}, "sites": [["In", "6c", 0, 0, 0.2787], ["Nb", "18f", 0.0438, 0.2017, 0.5471], ["V", "3a", 0, 0, 0], ["Cl", "18f", 0.0298, 0.2414, 0.942], ["Cl", "18f", 0.0484, 0.2438, 0.1675], ["Cl", "18f", 0.0507, 0.2364, 0.3889]], "relaxed_in": "r²SCAN+U (U = 1 eV on V)", "starting_structure": "a calculated one from the Materials Cloud three-dimensional crystals database, as copied in the data set Massive Atomic Diversity"}, "ground_state": {"method": "r²SCAN+U", "program": "dft", "energy_above_hull_meV_per_atom": 9, "magnetic_order": "ferromagnetic", "kind_of_order_is_decided_in_this_method": false}, "notes_on_the_results": {"notes": ["Every transition is moved up by 0.37 eV, which makes the least direct gap 1.23 eV, as in HSE06. The band gap in HSE06 is 1.15 eV, and without a phonon or the flip of a spin nothing is absorbed between the two.", "The transition across r²SCAN+U's least direct gap, at Γ, is weak: its Kane energy 2|p|²/m is 0.90 eV, as a mean over polarisations (0.00 across c and 2.7 along c). That is summed over the 2 transitions within about 0.03 eV of the lowest. The first transition at that point whose mean Kane energy is 1 eV or more lies 0.05 eV higher.", "The polarisations' onsets lie close together: their spread, from where one reaches 1 per μm to where all do, is 0.04 eV.", "Up to 8 eV, the mean ε₂, smoothed, has 5 peaks, of which the lowest in energy and the most prominent are 8.8 at 1.6 eV, 10 at 3.2 eV, 8.4 at 4.8 eV and 6.8 at 6.6 eV.", "Light of 589 nm lies above the direct gap, so the index there is the real part of a complex one, which we haven't tested and which can change fast with the wavelength. The mean index rises by 1.2633 from 656 to 486 nm, for an Abbe number of 1.0, which doesn't count, since the crystal absorbs at or near those wavelengths.", "Sunlight (AM1.5G) offers 42.3 mA/cm² above the band gap of 1.15 eV, of which a film 500 nm thick on a mirror, with no reflection at its front, absorbs 33.1 by direct transitions. With only the radiative loss of a perfect absorber with that gap, a film's efficiency would be 26.0%.", "The remaining notes are on the crystal's structure and ground state.", "The magnetic order is undecided, since the lowest states are too close to rank with confidence. The spins lie 9.2 Å or more apart and hardly couple, so they would be paramagnetic at all but the lowest temperatures."]}, "run_times": {"this_property": ["HSE06 single point with band energies (27 atoms, 16 k-points, bands at 3 k-points, spin-polarised): 2.2 min on 16 vCPUs (AMD EPYC).", "PBEsol+U single point (27 atoms, 9 k-points, spin-polarised): 23 s on 4 vCPUs (AMD EPYC).", "HSE06 single point (27 atoms, 16 k-points, spin-polarised): 5.6 min on 16 vCPUs (Intel Xeon).", "r²SCAN+U single point with independent-particle optics, 2 runs (27 atoms, 4×4×4 k-mesh, spin-polarised): 56 s (1 k-point for the optics, 74 empty bands) and 42 min (150 empty bands) on 16 vCPUs (AMD EPYC).", "Together these used 14 vCPU-hours."]}}